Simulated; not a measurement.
{"formula": "La2PdAs", "space_group": "Cmcm", "property": "plasma frequency and Fermi velocity", "method": {"name": "r²SCAN+rVV10", "program": "The DFT code and BoltzTraP2 26.3.1", "known_error": "In our tests on 28 metals, its plasma frequencies missed the measured ones by 13% in the median and were mostly too high, most of all in the magnets Fe and FeSn, at 1.7 and 2.6 times the measured."}, "notes": ["BoltzTraP2 interpolated the bands from 440 irreducible k-points. The sums over the Fermi surface are at 300 K, without spin–orbit coupling. The plasma frequency is Drude's, unscreened. All electrons are taken to have one mean free path λ, which isn't calculated. Correlations that make electrons heavier are left out."], "values": {"plasma_frequency_eV": 3.01, "rms_fermi_velocity_1e5_m_per_s": 3.72, "resistivity_times_mean_free_path_1e-16_ohm_m2": 22.6, "lowest_plasma_frequency_eV": 1.21, "highest_plasma_frequency_eV": 3.79, "resistivity_times_mean_free_path_along_best_axis_1e-16_ohm_m2": 15.7, "resistivity_times_mean_free_path_along_worst_axis_1e-16_ohm_m2": 92.4}, "structure": {"cell": {"a": 4.178, "b": 24.14, "c": 4.387}, "sites": [["La", "4c", 0, 0.0642, 0.25], ["La", "4c", 0, 0.3134, 0.25], ["Pd", "4c", 0, 0.4615, 0.25], ["As", "4c", 0, 0.1872, 0.25]], "relaxed_in": "r²SCAN+rVV10", "starting_structure": "a calculated one from the Alexandria database"}, "ground_state": {"method": "r²SCAN+rVV10", "program": "dft", "energy_above_hull_meV_per_atom": 59, "magnetic_order": "none"}, "notes_on_the_results": {"notes": ["The plasma frequency is 3.79 eV along c, 3.37 along a and 1.21 along b, with a root mean square of 3.01. On their own k-mesh, these sums have 0.69 states per eV and atom at the Fermi level.", "The resistivity times λ is 15.7 × 10⁻¹⁶ Ω m² along c, 17.1 along a and 92.4 along b, with a harmonic mean of 22.6."]}, "run_times": {"this_property": ["r²SCAN+rVV10 single point with band energies, 5 runs (8 atoms, 200 k-points): from 12 s (bands at 85 k-points) to 30 s (bands at 320 k-points) on 16 vCPUs (AMD EPYC), summing to 1.8 min.", "BoltzTraP2, band interpolation and Boltzmann transport, 3 runs (8 atoms, 4 bands): from 4 s (85 irreducible k-points) to 4 s (440 irreducible k-points) on 4 vCPUs (AMD EPYC), summing to 12 s.", "Together these used 29 vCPU-minutes."]}}